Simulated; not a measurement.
{"formula": "Sc3Pd2Pt", "space_group": "P-3m1", "property": "electric field gradients and quadrupole couplings", "method": {"name": "r²SCAN", "program": "our DFT code", "known_error": "These runs use's own PAW data, which differ from the ground state's."}, "notes": ["The gradients are for atoms at rest. Vzz is the tensor's principal value of largest size. A coupling is the size of eQVzz/h, for the isotope's tabulated quadrupole moment Q (Stone, IAEA, INDC(NDS)-0833, 2021). A site's number counts its element's sites in the structure's order.", "Spin–orbit coupling is left out, which can move the gradients at and beside Pt. In our tests it moved some heavy elements' by next to nothing, and Bi's in Bi₂Se₃ by over half.", "We haven't compared a gradient at Pt with measurement, so the known error doesn't cover it."], "values": {"sites": {"Sc1": {"Vzz_1e21_V_per_m2": 0.29, "asymmetry": 0.0, "isotope": "45Sc", "quadrupole_coupling_size_MHz": 1.54, "highest_NQR_line_MHz": 0.33}, "Sc2": {"Vzz_1e21_V_per_m2": 0.18, "asymmetry": 0.0, "isotope": "45Sc", "quadrupole_coupling_size_MHz": 0.951, "highest_NQR_line_MHz": 0.204}, "Sc3": {"Vzz_1e21_V_per_m2": -0.51, "asymmetry": 0.0, "isotope": "45Sc", "quadrupole_coupling_size_MHz": 2.73, "highest_NQR_line_MHz": 0.585}, "Pd1": {"Vzz_1e21_V_per_m2": 0.32, "asymmetry": 0.0, "isotope": "105Pd", "quadrupole_coupling_size_MHz": 5.11, "highest_NQR_line_MHz": 1.53}, "Pd2": {"Vzz_1e21_V_per_m2": -0.27, "asymmetry": 0.0, "isotope": "105Pd", "quadrupole_coupling_size_MHz": 4.38, "highest_NQR_line_MHz": 1.32}, "Pd3": {"Vzz_1e21_V_per_m2": -0.3, "asymmetry": 0.0, "isotope": "105Pd", "quadrupole_coupling_size_MHz": 4.84, "highest_NQR_line_MHz": 1.45}, "Pt": {"Vzz_1e21_V_per_m2": 0.54, "asymmetry": 0.0, "Vzz_axis": "along c (towards a neighbouring Sc)"}}}, "structure": {"cell": {"a": 4.651, "c": 11.393}, "sites": [["Sc", "2c", 0, 0, 0.2489], ["Sc", "2d", "1/3", "2/3", 0.0836], ["Sc", "2d", "1/3", "2/3", 0.5847], ["Pd", "1a", 0, 0, 0], ["Pd", "1b", 0, 0, 0.5], ["Pd", "2d", "1/3", "2/3", 0.3354], ["Pt", "2d", "1/3", "2/3", 0.8351]], "relaxed_in": "r²SCAN", "starting_structure": "a calculated one from the Alexandria database"}, "ground_state": {"method": "r²SCAN", "program": "our DFT code", "energy_above_hull_meV_per_atom": 0, "magnetic_order": "none"}, "notes_on_the_results": {"notes": ["By Löwdin's projections in our DFT code, Pt's d orbitals hold 9.02 electrons, and dxy + dx²−y² − (dxz + dyz)/2 − dz² is 0.00, with z along the axis of Vzz. These counts move charge from anions to cations, so they compare only between sites with like neighbours, and to about 0.03 electron. A positive imbalance makes Vzz more positive, but uneven p orbitals, which aren't counted, often outweigh it.", "The gradient at Pd1, Pd2, Pd3 and Pt is what is left of large parts that cancel. In our repeats of gradients over 0.3 × 10²¹ V/m² that passed our other checks, our DFT code's and VASP's sizes differed by over a quarter at 3 of 36 sites of Pd.", "At Sc1, Sc2, Sc3, Pd1, Pd2 and Pd3, a coarser mesh of k-points may change the gradient by up to a quarter, or by 0.04 × 10²¹ V/m² where it is small."]}, "run_times": {"this_property": ["Our DFT code, r²SCAN single point with electric field gradients (12 atoms, 1,125 k-points): 69 s on 4 vCPUs (Intel Xeon).", "Our DFT code, r²SCAN single point with electric field gradients on a coarser k-mesh as a check (12 atoms, 540 k-points): 68 s on 4 vCPUs (Intel Xeon).", "Our DFT code, r²SCAN single point (12 atoms, 540 k-points): 37 s on 4 vCPUs (AMD EPYC).", "Together these used 12 vCPU-minutes."]}}